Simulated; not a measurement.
{"formula": "LaSc4Mg5", "space_group": "P4/mmm", "property": "a calculation that gave no result", "of": {"calculation": "small strains"}, "method": {"name": "small strains, for the crystal as relaxed in r²SCAN", "program": "The DFT code for the ground state"}, "caution": "The crystal's structure or ground state is in some doubt; see the notes after the results.", "structure": {"cell": {"a": 3.6, "c": 19.179}, "sites": [["La", "1a", 0, 0, 0], ["Sc", "2g", 0, 0, 0.219], ["Sc", "2g", 0, 0, 0.406], ["Mg", "1d", 0.5, 0.5, 0.5], ["Mg", "2h", 0.5, 0.5, 0.1237], ["Mg", "2h", 0.5, 0.5, 0.3118]], "relaxed_in": "r²SCAN", "starting_structure": "a calculated one from the Alexandria database"}, "ground_state": {"method": "r²SCAN", "program": "dft", "energy_above_hull_meV_per_atom": 30, "magnetic_order": "ferrimagnetic", "kind_of_order_is_decided_in_this_method": false}, "notes_on_the_results": {"notes": ["A strained cell's electrons did not reach self-consistency.", "The remaining notes are on the crystal's structure and ground state.", "DFT often gives a metal weak moments that the real one lacks, so this one's may not be real."]}, "run_times": {"this_calculation": ["r²SCAN relaxation in a fixed cell for the elastic constants, with its SCF unconverged, 8 runs (20 atoms, 384 k-points, spin-polarised): 8.4 to 24 min each on 16 vCPUs (AMD EPYC), summing to 2.0 h.", "r²SCAN relaxation in a fixed cell for the elastic constants, 3 runs (20 atoms, 384 k-points, spin-polarised, 4 steps): 11 to 37 min each on 16 vCPUs (AMD EPYC), summing to 62 min.", "r²SCAN relaxation in a fixed cell for the elastic constants, 6 runs (20 atoms, 384 k-points, spin-polarised): from 1.9 min (3 steps) to 3.5 min (4 steps) on 16 vCPUs (AMD EPYC), summing to 17 min.", "Together these used 53 vCPU-hours."]}}